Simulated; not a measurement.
{"formula": "C15H17NO", "space_group": "P2_1", "property": "band gap", "method": {"name": "HSE06, without phonons or spin–orbit coupling, but for the values that name the coupling", "program": "dft", "known_error": "In our tests on crystals of molecules or rare-gas atoms, HSE06's gap was 2 to 4.6 eV narrower than our G₀W₀'s and 3.8 narrower than one measured band gap, though 0.3 above one edge of absorption."}, "notes": ["Coordinates of k are in the reciprocal axes of the conventional cell."], "values": {"band_gap_eV": 4.83, "gap_type": "indirect", "valence_top_at": "zone-boundary point k = (0, 0, 0.5)", "conduction_bottom_at": "zone-boundary point k = (0.5, 0, 0)", "least_direct_gap_eV": 4.89, "least_direct_gap_at": "zone-boundary point k = (0.5, 0, 0)", "band_gap_with_spin_orbit_eV": 4.83}, "structure": {"cell": {"a": 8.413, "b": 5.717, "c": 13.063, "beta": 108.82}, "sites": [["C", "2a", 0.0099, -0.0092, 0.3972], ["C", "2a", 0.0315, 0.9908, 0.2857], ["C", "2a", 0.0894, 0.8008, 0.7834], ["C", "2a", 0.136, 0.3794, 0.0363], ["C", "2a", 0.1529, 0.549, 0.642], ["C", "2a", 0.1563, 0.5637, 0.7586], ["C", "2a", 0.2255, 0.3518, 0.2866], ["C", "2a", 0.2577, 0.457, 0.3877], ["C", "2a", 0.2944, 0.0101, 0.1139], ["C", "2a", 0.301, 0.2785, 0.1127], ["C", "2a", 0.3374, 0.376, 0.227], ["C", "2a", 0.404, 0.5832, 0.4344], ["C", "2a", 0.4365, 0.3493, 0.0642], ["C", "2a", 0.4857, 0.5, 0.2774], ["C", "2a", 0.4811, 0.1016, 0.6212], ["H", "2a", 0.0293, 0.35, 0.0643], ["H", "2a", 0.081, 0.8378, 0.2568], ["H", "2a", 0.0971, 0.9627, 0.4778], ["H", "2a", 0.109, 0.2981, 0.9568], ["H", "2a", 0.1486, 0.5678, 0.0277], ["H", "2a", 0.1644, 0.4379, 0.4284], ["H", "2a", 0.1899, 0.9449, 0.1376], ["H", "2a", 0.2487, 0.4685, 0.8226], ["H", "2a", 0.2497, 0.588, 0.6063], ["H", "2a", 0.2796, 0.9447, 0.0327], ["H", "2a", 0.3649, 0.1972, 0.586], ["H", "2a", 0.4106, 0.9384, 0.1697], ["H", "2a", 0.3992, 0.2854, 0.9811], ["H", "2a", 0.4294, 0.6651, 0.5129], ["H", "2a", 0.422, 0.0205, 0.7637], ["H", "2a", 0.4488, 0.5389, 0.0623], ["H", "2a", 0.4404, 0.7765, 0.8925], ["O", "2a", 0.1486, 0.9917, 0.8139], ["N", "2a", 0.0735, 0.2212, 0.2479]], "relaxed_in": "r²SCAN+rVV10", "starting_structure": "a measured one from the Crystallography Open Database"}, "ground_state": {"method": "r²SCAN+rVV10", "program": "dft", "energy_above_hull_meV_per_atom": 217, "band_gap_eV": 3.85, "magnetic_order": "none"}, "notes_on_the_results": {"notes": ["Spin–orbit coupling doesn't change the gap in r²SCAN on this structure, and so is taken not to change HSE06's."]}, "run_times": {"this_property": ["HSE06 single point with band energies (68 atoms, 12 k-points, bands at 7 k-points): 55 s on 16 vCPUs (AMD EPYC).", "r²SCAN single point, 2 runs (68 atoms): 13 s (18 k-points) and 25 s (80 k-points) on 16 vCPUs (AMD EPYC).", "r²SCAN single point with band energies, 3 runs (68 atoms, 18 k-points): from 15 s (bands at 11 k-points) to 30 s (bands at 33 k-points) on 16 vCPUs, summing to 74 s.", "r²SCAN+SOC single point with band energies (68 atoms, 18 k-points, with a search for the band edges over many further k-points): 2.1 min on 16 vCPUs (AMD EPYC).", "Together these used 78 vCPU-minutes.", "Of these, the runs added for a study of the band edges with spin–orbit coupling (methods run: r²SCAN, r²SCAN+SOC) used 63 vCPU-minutes.", "A calculation may also rest on runs that weren't added for it."]}}